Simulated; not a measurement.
{"formula": "TiRu", "space_group": "Pm-3m", "property": "relaxed structure and ground state", "method": {"name": "SCAN", "program": "VASP 6.6.1", "in_general": "The crystal is relaxed with density functional theory in VASP, a plane-wave PAW code, using SCAN, a meta-GGA functional, with spin. DFT starts from a learned potential's guess (PET-MAD or PET-OMat) where that lies near the starting structure, and from the starting structure too where the guess goes far. A few collinear magnetic orders are tried wherever a moment survives, and the relaxation keeps the starting symmetry unless such an order lowers it. All this is at 0 K, for perfectly ordered crystals, without zero-point energy, spin–orbit coupling, a Hubbard U or long-range dispersion forces. VASP gives the energies, forces and stresses, and our own optimiser moves the atoms and the cell, with the stress corrected for the finite cutoff."}, "values": {"volume_Å3_per_atom": 14.29, "density_g_per_cm3": 8.66, "formation_energy_eV_per_atom": -0.927, "band_gap_eV": 0.0, "magnetic_order": "none"}, "structure": {"cell": {"a": 3.057}, "sites": [["Ti", "1a", 0, 0, 0], ["Ru", "1b", 0.5, 0.5, 0.5]], "relaxed_in": "SCAN", "starting_structure": "a measured one from the Crystallography Open Database", "before_relaxation": {"space_group": "Pm-3m", "cell": {"a": 3.07}, "sites": [["Ti", "1a", 0, 0, 0], ["Ru", "1b", 0.5, 0.5, 0.5]]}}, "measured": ["Measured at an unlisted temperature: a = 3.070 Å (Russian Metallurgy, page 155, 1973; COD 1537946). The relaxed volume is 1.3% smaller."], "notes_on_the_results": {"notes": ["Relaxed TiRu: space group Pm-3m, 2 atoms in the primitive cell, 14.29 Å³ per atom, 8.66 g/cm³", "Neighbours: Ti has 8 Ru at 2.65 Å and 6 Ti at 3.06 Å. Ru has 8 Ti at 2.65 Å and 6 Ru at 3.06 Å.", "Formation energy: −0.927 eV per atom, from ω-Ti (space group P6/mmm, ferrimagnetic in SCAN, unlike the real metal; SCAN puts this form 27 meV per atom lower than hcp Ti) and hcp Ru (space group P6_3/mmc).", "Magnetism: no moments. No lower state came from starting with parallel spins.", "Band gap (SCAN): none, so it is a metal. Its electrons could fill whole bands, but these overlap the next by at least 1.80 eV. The density of states at the Fermi level, averaged over about 0.1 eV, is 0.22 per eV per atom."]}, "run_times": {"this_calculation": ["VASP, SCAN single point, 3 runs (2 atoms, light settings): from 18 s (1,372 k-points) to 42 s (1,372 k-points, spin-polarised) on 4 vCPUs (AMD EPYC), summing to 83 s.", "The learned potential PET-OMat, finite-difference Hessian to precondition DFT's relaxation, 2 runs (2 atoms): 11 to 12 s each on 4 vCPUs (AMD EPYC).", "VASP, SCAN relaxation, 2 runs (2 atoms, 3 steps): 58 s (1,458 k-points) and 2.0 min (3,456 k-points) on 4 vCPUs (AMD EPYC).", "VASP, SCAN single point with band energies (2 atoms, 1,458 k-points, bands at 140 k-points): 49 s on 4 vCPUs (AMD EPYC).", "Together these used 22 vCPU-minutes."]}}